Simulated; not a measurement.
{"formula": "CsHgBr2", "space_group": "I-42m", "property": "electric field gradients and quadrupole couplings", "method": {"name": "r²SCAN+rVV10", "program": "dft", "known_error": "These runs use's own PAW data, which differ from the ground state's."}, "notes": ["The gradients are for atoms at rest. Vzz is the tensor's principal value of largest size. A coupling is the size of eQVzz/h, for the isotope's tabulated quadrupole moment Q (Stone, IAEA, INDC(NDS)-0833, 2021).", "Spin–orbit coupling is left out, which can move the gradients at and beside Hg. In our tests it moved some heavy elements' by next to nothing, and Bi's in Bi₂Se₃ by over half.", "We haven't compared a gradient at Hg with measurement, so the known error doesn't cover it."], "caution": "The crystal's structure or ground state is in some doubt; see the notes after the results.", "values": {"sites": {"Cs": {"Vzz_1e21_V_per_m2": 4.21, "asymmetry": 0.0, "isotope": "133Cs", "quadrupole_coupling_size_MHz": 0.35, "highest_NQR_line_MHz": 0.075}, "Hg": {"Vzz_1e21_V_per_m2": 34.5, "asymmetry": 0.31, "Vzz_axis": "at right angles to c", "isotope": "201Hg", "quadrupole_coupling_size_MHz": 323, "highest_NQR_line_MHz": 164}, "Br": {"Vzz_1e21_V_per_m2": 27.2, "asymmetry": 0.03, "isotope": "79Br", "quadrupole_coupling_size_MHz": 203, "highest_NQR_line_MHz": 102}}}, "structure": {"cell": {"a": 7.892, "c": 9.617}, "sites": [["Cs", "4c", 0, 0.5, 0], ["Hg", "4e", 0, 0, 0.1372], ["Br", "8i", 0.2132, 0.2132, 0.2739]], "relaxed_in": "r²SCAN+rVV10", "starting_structure": "a calculated one from the Alexandria database"}, "ground_state": {"method": "r²SCAN+rVV10", "program": "dft", "energy_above_hull_meV_per_atom": 36, "magnetic_order": "none"}, "notes_on_the_results": {"notes": ["The remaining notes are on the crystal's structure and ground state.", "The crystal's relaxation began in space group Cm with 8 atoms in the primitive cell, and ended within 0.03 Å of the higher symmetry of space group I-42m.", "At its size, the gap in r²SCAN+rVV10 is typically 20 to 40% too narrow, by our tests, and can be under half the real one."]}, "run_times": {"this_property": ["r²SCAN+rVV10 single point with electric field gradients (8 atoms, 5×5×5 k-mesh): 29 s on 4 vCPUs (Intel Xeon)."]}}